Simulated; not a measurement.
{"formula": "Cr2Rh3Pt3", "space_group": "Pmmm", "property": "electric field gradients and quadrupole couplings", "method": {"name": "r²SCAN", "program": "dft", "known_error": "These runs use the DFT code's usual PAW data, as the ground state did."}, "notes": ["The gradients are for atoms at rest. Vzz is the tensor's principal value of largest size. A coupling is the size of eQVzz/h, for the isotope's tabulated quadrupole moment Q (Stone, IAEA, INDC(NDS)-0833, 2021). A site's number counts its element's sites in the structure's order.", "Spin–orbit coupling is left out, which can move the gradients at and beside Pt. In our tests it moved some heavy elements' by next to nothing, and Bi's in Bi₂Se₃ by over half.", "The gradients are those of the magnetic state, whose order, uneven filling of the orbitals or slight distortion can give a site a gradient or an asymmetry that the structure's symmetry forbids. Where it makes a site's atoms differ, the largest is given. An NQR line leaves out the hyperfine field of that order, which would split it.", "The remaining notes are on the crystal's structure and ground state.", "r²SCAN puts the magnetic metals Cr, Fe and Co too low in energy beside many of their compounds, so one that has been made can seem unstable, most of all where that element is among its competing phases.", "r²SCAN can give a metal moments that are too large, or that the real one lacks, and can choose the wrong order."], "caution": "Some of these results are doubtful; see the notes after them.", "structure": {"cell": {"a": 3.841, "b": 3.852, "c": 7.68}, "sites": [["Cr", "2q", 0, 0, 0.246], ["Rh", "1b", 0.5, 0, 0], ["Rh", "1d", 0.5, 0, 0.5], ["Rh", "1e", 0, 0.5, 0], ["Pt", "1g", 0, 0.5, 0.5], ["Pt", "2t", 0.5, 0.5, 0.2472]], "relaxed_in": "r²SCAN", "starting_structure": "a calculated one from the Alexandria database"}, "values": {"sites": {"Cr": {"Vzz_1e21_V_per_m2": -0.29, "asymmetry": 0.94, "isotope": "53Cr", "quadrupole_coupling_size_MHz": 1.07, "highest_NQR_line_MHz": 0.608}, "Rh1": {"Vzz_1e21_V_per_m2": 1.43, "asymmetry": 0.85}, "Rh2": {"Vzz_1e21_V_per_m2": -1.59, "asymmetry": 0.52}, "Rh3": {"Vzz_1e21_V_per_m2": -1.47, "asymmetry": 0.96}, "Pt1": {"Vzz_1e21_V_per_m2": -6.35, "asymmetry": 0.16, "Vzz_axis": "along a"}, "Pt2": {"Vzz_1e21_V_per_m2": -6.4, "asymmetry": 0.01, "Vzz_axis": "along c"}}}, "ground_state": {"method": "r²SCAN", "program": "dft", "energy_above_hull_meV_per_atom": 10, "magnetic_order": "antiferromagnetic"}, "notes_on_the_results": {"notes": ["By Löwdin's projections in the DFT code, Pt1's d orbitals hold 8.92 electrons, and dxy + dx²−y² − (dxz + dyz)/2 − dz² is +0.05, with z along the axis of Vzz; Pt2's d orbitals hold 8.89 electrons, and dxy + dx²−y² − (dxz + dyz)/2 − dz² is +0.05, with z along the axis of Vzz. These counts move charge from anions to cations, so they compare only between sites with like neighbours, and to about 0.03 electron. A positive imbalance makes Vzz more positive, but uneven p orbitals, which aren't counted, often outweigh it.", "The gradient at Pt1 and Pt2 is what is left of large parts that cancel.", "At Cr, Rh1, Rh2 and Rh3, a coarser mesh of k-points may change the gradient by up to a quarter, or by 0.04 × 10²¹ V/m² where it is small.", "We haven't compared a gradient at Pt1 and Pt2 with measurement, so the known error doesn't cover it.", "Where the asymmetry is near 1, Vzz's sign and axis say little."]}, "run_times": {"this_property": ["r²SCAN single point with electric field gradients (16 atoms, 810 k-points, spin-polarised): 3.4 min on 16 vCPUs (Intel Xeon).", "r²SCAN single point with electric field gradients on a coarser k-mesh as a check (16 atoms, 392 k-points, spin-polarised): 2.2 min on 16 vCPUs (Intel Xeon).", "r²SCAN single point (16 atoms, 400 k-points, spin-polarised): 47 s on 16 vCPUs (AMD EPYC).", "Together these used 1.7 vCPU-hours."]}}